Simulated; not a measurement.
{"series": "Al adatoms at a B step (with a triangular microfacet) of Al(111), with a solute in its edge", "what_changes": "the solute", "about": "These values are gathered from the members' own records, and the series may have further members that aren't given here. A pair of members is compared in the methods that have both. The methods disagree on it if two put it in opposite orders, each by more than any stated margin, and it's otherwise too close to tell if one is within that margin. Signs are counted likewise. A percentage is null where the mean size is within the margin. Agreement between methods doesn't show that they're right.", "quantities": [{"quantity": "barrier for hopping along the step's foot, in eV", "methods_and_checks": ["Plane-wave PAW in the DFT code. Sites and paths were searched on a learned potential that was corrected to each member's first method, and were converged in every semilocal one, while any hybrid's values are single points. The steps lie only four to six rows apart, and wider terraces weren't tried. That, the slab's thinness and its k-mesh can each move a small value by a large part of itself. A barrier for hopping is the highest saddle on the lowest route that was found from the adatom's lowest site to a copy of it, less that site's energy. Against 5 measured barriers along steps, r²SCAN+rVV10's median error is 35% (0.27 eV), and against 10 measured Ehrlich–Schwoebel barriers it is 0.15 eV (120% of their mean size), with 0.68 eV the worst. PBEsol's are 39% and 136%, and RPBE's 30% and 98%. Always guessing the median measured value would err by 18% and 0.05 eV (44%), so both miss our marks. It was noticed afterwards that one measured descent probably counts from a trap at the step's brink. Counted so, r²SCAN+rVV10's median error falls to 0.10 eV (85%), which still misses. Real steps have kinks, at which descent can be easier."], "members": [{"member": "none", "r²SCAN+rVV10": 0.456, "PBEsol": 0.407, "RPBE": 0.385}, {"member": "Mg", "r²SCAN+rVV10": 0.542, "PBEsol": 0.488, "RPBE": 0.464}, {"member": "Si", "note": "Its own record lists a doubt.", "r²SCAN+rVV10": 0.407, "PBEsol": 0.386, "RPBE": 0.342}, {"member": "Ti", "note": "Its own record lists a doubt.", "PBEsol": 0.368, "r²SCAN+rVV10": 0.347, "RPBE": 0.344}, {"member": "Mn", "PBEsol": 0.678, "r²SCAN+rVV10": 0.501, "RPBE": 0.521}, {"member": "Co", "note": "Its own record lists a doubt, and the adatom is only metastable on the surface.", "PBEsol": 0.898, "r²SCAN+rVV10": 0.912, "RPBE": 0.799}, {"member": "Ni", "note": "Its own record lists a doubt, and the adatom is only metastable on the surface.", "r²SCAN+rVV10": 0.673, "PBEsol": 0.766, "RPBE": 0.57}, {"member": "Cu", "r²SCAN+rVV10": 0.46, "PBEsol": 0.467, "RPBE": 0.382}, {"member": "Zn", "note": "Its own record lists a doubt, and the adatom is only metastable on the surface.", "r²SCAN+rVV10": 0.403, "PBEsol": 0.382, "RPBE": 0.325}, {"member": "Ge", "note": "Its own record lists a doubt, and the adatom is only metastable on the surface.", "r²SCAN+rVV10": 0.306, "PBEsol": 0.295, "RPBE": 0.247}, {"member": "Ag", "note": "Its own record lists a doubt, and the adatom is only metastable on the surface.", "r²SCAN+rVV10": 0.38, "PBEsol": 0.397, "RPBE": 0.324}, {"member": "In", "note": "Its own record lists a doubt, and the adatom is only metastable on the surface.", "r²SCAN+rVV10": 0.33, "PBEsol": 0.277, "RPBE": 0.236}, {"member": "Ta", "r²SCAN+rVV10": 0.46, "PBEsol": 0.489, "RPBE": 0.469}, {"member": "W", "r²SCAN+rVV10": 0.976, "PBEsol": 0.978, "RPBE": 0.9}], "agreement": {"margin": 0.02, "all methods": {"on_each_member's_sign": {"agree": 14, "disagree": 0}, "on_each_pair's_order": {"agree": 77, "disagree": 1, "too_close_to_tell": 13}}, "PBEsol against r²SCAN+rVV10": {"on_each_member's_sign": {"agree": 14, "disagree": 0}, "on_each_pair's_order": {"agree": 78, "disagree": 1, "too_close_to_tell": 12}, "mean_difference": 0.00879, "mean_absolute_difference_as_percent_of_the_mean_size": 8.0, "mean_absolute_difference_in_changes_between_members_as_percent_of_their_mean_size": 29.6}, "RPBE against r²SCAN+rVV10": {"on_each_member's_sign": {"agree": 14, "disagree": 0}, "on_each_pair's_order": {"agree": 78, "disagree": 1, "too_close_to_tell": 12}, "mean_difference": -0.0604, "mean_absolute_difference_as_percent_of_the_mean_size": 12.6, "mean_absolute_difference_in_changes_between_members_as_percent_of_their_mean_size": 20.5}}}, {"quantity": "Ehrlich–Schwoebel barrier, by a hop, in eV"}, {"quantity": "Ehrlich–Schwoebel barrier, by exchange, in eV"}, {"quantity": "energy at the step's foot, from the terrace, in eV", "methods_and_checks": ["Plane-wave PAW in the DFT code. Sites and paths were searched on a learned potential that was corrected to each member's first method, and were converged in every semilocal one, while any hybrid's values are single points. The steps lie only four to six rows apart, and wider terraces weren't tried. That, the slab's thinness and its k-mesh can each move a small value by a large part of itself. It is negative where the step's foot binds the adatom more strongly than the terrace does. It wasn't checked against measurements."], "members": [{"member": "none", "r²SCAN+rVV10": -0.714, "PBEsol": -0.702, "RPBE": -0.593}, {"member": "Mg", "r²SCAN+rVV10": -0.596, "PBEsol": -0.596, "RPBE": -0.498}, {"member": "Si", "note": "Its own record lists a doubt.", "r²SCAN+rVV10": -0.7, "PBEsol": -0.687, "RPBE": -0.554}, {"member": "Mn", "PBEsol": -0.979, "RPBE": -0.737}, {"member": "Co", "note": "Its own record lists a doubt, and the adatom is only metastable on the surface.", "r²SCAN+rVV10": -1.177}, {"member": "Cu", "r²SCAN+rVV10": -0.736, "PBEsol": -0.726, "RPBE": -0.563}, {"member": "Zn", "note": "Its own record lists a doubt, and the adatom is only metastable on the surface.", "r²SCAN+rVV10": -0.666, "PBEsol": -0.662, "RPBE": -0.524}, {"member": "Ge", "note": "Its own record lists a doubt, and the adatom is only metastable on the surface.", "r²SCAN+rVV10": -0.6, "PBEsol": -0.591, "RPBE": -0.451}, {"member": "Ag", "note": "Its own record lists a doubt, and the adatom is only metastable on the surface.", "r²SCAN+rVV10": -0.658, "PBEsol": -0.659, "RPBE": -0.499}, {"member": "In", "note": "Its own record lists a doubt, and the adatom is only metastable on the surface.", "r²SCAN+rVV10": -0.594, "PBEsol": -0.582, "RPBE": -0.449}, {"member": "Ta", "r²SCAN+rVV10": -1.266, "PBEsol": -1.24, "RPBE": -1.069}, {"member": "W", "r²SCAN+rVV10": -1.338, "PBEsol": -1.322, "RPBE": -1.136}], "agreement": {"margin": 0.02, "all methods": {"on_each_member's_sign": {"agree": 11, "disagree": 0}, "on_each_pair's_order": {"agree": 47, "disagree": 1, "too_close_to_tell": 7}}, "PBEsol against r²SCAN+rVV10": {"on_each_member's_sign": {"agree": 10, "disagree": 0}, "on_each_pair's_order": {"agree": 40, "disagree": 0, "too_close_to_tell": 5}, "mean_difference": 0.0101, "mean_absolute_difference_as_percent_of_the_mean_size": 1.3, "mean_absolute_difference_in_changes_between_members_as_percent_of_their_mean_size": 3.4}, "RPBE against r²SCAN+rVV10": {"on_each_member's_sign": {"agree": 10, "disagree": 0}, "on_each_pair's_order": {"agree": 37, "disagree": 1, "too_close_to_tell": 7}, "mean_difference": 0.153, "mean_absolute_difference_as_percent_of_the_mean_size": 19.5, "mean_absolute_difference_in_changes_between_members_as_percent_of_their_mean_size": 13.6}}}, {"quantity": "adsorption energy at the step's foot, in eV", "methods_and_checks": ["Plane-wave PAW in the DFT code. Sites and paths were searched on a learned potential that was corrected to each member's first method, and were converged in every semilocal one, while any hybrid's values are single points. The steps lie only four to six rows apart, and wider terraces weren't tried. That, the slab's thinness and its k-mesh can each move a small value by a large part of itself. An adsorption energy is from the clean slab and the free atom, and is negative where the atom binds. Against 26 measured adsorption energies of metal atoms, nearly all on metals, r²SCAN+rVV10's median error is 26% (0.53 eV; always guessing the measured median gives 15%), and it binds too strongly in 21. That misses our mark of 10%."], "members": [{"member": "none", "r²SCAN+rVV10": -3.468, "PBEsol": -3.538, "RPBE": -2.921}, {"member": "Mg", "r²SCAN+rVV10": -3.33, "PBEsol": -3.425, "RPBE": -2.82}, {"member": "Si", "note": "Its own record lists a doubt.", "r²SCAN+rVV10": -3.472, "PBEsol": -3.548, "RPBE": -2.917}, {"member": "Ti", "note": "Its own record lists a doubt.", "PBEsol": -3.816, "r²SCAN+rVV10": -3.7, "RPBE": -3.166}, {"member": "Mn", "PBEsol": -3.784, "r²SCAN+rVV10": -3.535, "RPBE": -3.039}, {"member": "Co", "note": "Its own record lists a doubt, and the adatom is only metastable on the surface.", "PBEsol": -3.988, "r²SCAN+rVV10": -3.89, "RPBE": -3.306}, {"member": "Ni", "note": "Its own record lists a doubt, and the adatom is only metastable on the surface.", "r²SCAN+rVV10": -3.701, "PBEsol": -3.833, "RPBE": -3.117}, {"member": "Cu", "r²SCAN+rVV10": -3.456, "PBEsol": -3.558, "RPBE": -2.889}, {"member": "Zn", "note": "Its own record lists a doubt, and the adatom is only metastable on the surface.", "r²SCAN+rVV10": -3.397, "PBEsol": -3.485, "RPBE": -2.837}, {"member": "Ge", "note": "Its own record lists a doubt, and the adatom is only metastable on the surface.", "r²SCAN+rVV10": -3.363, "PBEsol": -3.444, "RPBE": -2.804}, {"member": "Ag", "note": "Its own record lists a doubt, and the adatom is only metastable on the surface.", "r²SCAN+rVV10": -3.369, "PBEsol": -3.48, "RPBE": -2.816}, {"member": "In", "note": "Its own record lists a doubt, and the adatom is only metastable on the surface.", "r²SCAN+rVV10": -3.343, "PBEsol": -3.42, "RPBE": -2.781}, {"member": "Ta", "r²SCAN+rVV10": -3.947, "PBEsol": -4.033, "RPBE": -3.361}, {"member": "W", "r²SCAN+rVV10": -4.03, "PBEsol": -4.128, "RPBE": -3.439}], "agreement": {"margin": 0.02, "all methods": {"on_each_member's_sign": {"agree": 14, "disagree": 0}, "on_each_pair's_order": {"agree": 80, "disagree": 0, "too_close_to_tell": 11}}, "PBEsol against r²SCAN+rVV10": {"on_each_member's_sign": {"agree": 14, "disagree": 0}, "on_each_pair's_order": {"agree": 82, "disagree": 0, "too_close_to_tell": 9}, "mean_difference": -0.106, "mean_absolute_difference_as_percent_of_the_mean_size": 3.0, "mean_absolute_difference_in_changes_between_members_as_percent_of_their_mean_size": 14.7}, "RPBE against r²SCAN+rVV10": {"on_each_member's_sign": {"agree": 14, "disagree": 0}, "on_each_pair's_order": {"agree": 81, "disagree": 0, "too_close_to_tell": 10}, "mean_difference": 0.556, "mean_absolute_difference_as_percent_of_the_mean_size": 15.6, "mean_absolute_difference_in_changes_between_members_as_percent_of_their_mean_size": 11.7}}}]}